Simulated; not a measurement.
{"material": "amorphous SiO₂/largely crystalline HfO₂ with an oxide layer of 50% In and 50% Sn", "family": "dipole layers between amorphous silica and largely crystalline hafnia", "design": {"dopant": "Sn", "codopant": "In", "share": 50}, "added_cations_1e14_per_cm2": {"In": 3.63, "Sn": 3.63}, "method": "Learned potentials made this structure. NEP89 quenched the two films, and PET-MAD relaxed them, and then, with every mass set to 25 u, melted the middle of the stack at 5000 K, held it at 3200 K for 4.5 ps, cooled it to 1400 K in 9 ps and then to 100 K, and relaxed it. r²SCAN at 500 eV (PAW, Γ point, dipole correction) then relaxed it for up to 12 steps, towards 0.12 eV/Å. Atoms tagged 0 stayed where the potentials put them, and those tagged 2 moved as one body. The undoped stacks' and crystalline oxides' values were calculated beforehand in the DFT code, with the same PAW files. A threshold shift is the vacuum step of a blank, which is the same stack with a layer of HfO₂, less this stack's.", "check_against_measurements": "This method missed its check: for six elements, differences between mean shifts were 0.32 V off, where 0.25 was allowed and predicting no change gives 0.44. That supports a large change's direction, and not its size. The other quantities are unchecked. No measured shift was compared for In. No measured shift was compared for Sn.", "limits": "There is no silicon channel, gate metal or fixed charge, and the layer was put at the interface by hand. The potentials have no explicit long-range electrostatics. PET-MAD's energies favour large dipoles more than r²SCAN's do, so it probably exaggerates differences between layers. The slab's free faces can set its gap. The melt's height is fixed by an assumed volume for each oxide, which the added thickness mostly repeats.", "note": "This is one small glass. Its step scatters from glass to glass by 0.6 to 1.2 V, depending on the layer, so only the mean of many is a prediction. A state's shares are as the DFT code divides it among the atoms, and another division would give other shares.", "zero_of_the_shifts": "The blank only adds HfO₂ to HfO₂, which should shift nothing, yet its vacuum step lies 0.26 ± 0.05 V from that of the stack with no layer, for an unknown cause. So the zero of these shifts is unsure by about that much, and those from the blank were mostly more negative than the measured ones. This layer's mean shift is negative from the blank and positive from the stack with no layer, so the calculation doesn't show which way it moves a threshold.", "threshold_shift_of_all_cells_V": {"mean": -0.106, "standard_error": 0.069, "cells": 125, "mean_from_the_stack_with_no_layer": 0.149}, "r2SCAN": {"vacuum_step_hafnia_less_silica_eV": -0.607, "slab_gap_eV": 2.504, "highest_filled_state_shares": {"Si": 0.0, "O": 0.96, "Hf": 0.04, "In": 0.0, "Sn": 0.0}, "lowest_empty_state_shares": {"Si": 0.02, "O": 0.57, "Hf": 0.05, "In": 0.24, "Sn": 0.11}, "threshold_shift_V": -0.998, "largest_force_left_eV_per_angstrom": 0.054, "dopants": {"In": {"effective_coordination_number": 4.54, "oxygen_bond_angstrom": 2.094, "share_of_its_oxygens_on_Si": 0.31, "share_of_its_oxygens_on_Hf": 0.56}, "Sn": {"effective_coordination_number": 5.29, "oxygen_bond_angstrom": 2.039, "share_of_its_oxygens_on_Si": 0.24, "share_of_its_oxygens_on_Hf": 0.71}}, "Si_O_Si_bridges": 41, "oxygens_on_one_Si": 14, "O_O_bonds": 0}, "structure_from_the_learned_potentials": {"cell_angstrom": [10.5, 10.5, 29.0], "elements": "Si Si O O Si O O Si O Si Si Si O O O O Si Si O O O O Si O O O O O Si O Si O O O O O Si O Si O Si O O O O O O O O O Si O Si Si Si Si O Si O O O O O Si Si O O O O O O Si O Hf O Hf O O O O O O O O O Hf O Hf Hf O O O O O O Hf Hf O Hf Hf O O O O O O Hf Hf O Hf Hf Hf O O Hf O Hf O O Hf O Hf O O Hf Hf O Hf O O O O O O Hf O O O O Hf O Hf O O In Sn O Sn O O O In O O O Sn O O In O O In Sn O O O", "tags": "0110000100011010001011010101101001010110101110000001011100011110110101012221211111212112122112121111211222211121222122222222121122211122112211111111111111111111111111", "positions_angstrom": [[4.136, 7.156, 6.267], [7.457, 0.338, 11.46], [7.74, 1.759, 10.695], [8.192, 3.64, 8.586], [0.783, 10.255, 5.919], [3.46, 0.611, 8.952], [5.888, 6.121, 8.486], [4.577, 7.019, 11.898], [10.328, 5.417, 7.864], [1.398, 2.364, 6.413], [1.23, 7.497, 5.838], [7.456, 3.171, 18.151], [7.952, 0.546, 13.02], [1.045, 3.868, 5.989], [2.418, 2.745, 9.781], [9.166, 0.664, 8.784], [3.33, 0.616, 7.344], [4.938, 7.411, 8.883], [10.157, 7.462, 20.32], [4.761, 0.127, 6.805], [4.984, 8.11, 13.018], [7.475, 4.959, 13.614], [5.347, 4.935, 7.464], [3.235, 0.857, 11.504], [4.253, 4.158, 8.373], [4.755, 1.872, 13.252], [7.31, 9.97, 7.02], [7.862, 4.333, 11.097], [9.0, 8.062, 10.901], [4.71, 5.647, 6.148], [8.393, 3.152, 10.139], [0.608, 2.029, 7.794], [0.932, 1.259, 5.284], [0.975, 0.621, 10.036], [3.703, 7.352, 7.826], [3.221, 4.914, 10.701], [5.804, 9.42, 7.089], [4.865, 2.791, 10.658], [7.3, 5.511, 12.071], [8.168, 1.87, 6.639], [10.443, 1.565, 9.194], [9.794, 10.191, 6.516], [5.819, 7.34, 15.431], [5.824, 0.325, 11.382], [1.279, 6.426, 9.895], [0.265, 6.257, 5.395], [1.03, 7.616, 7.468], [5.348, 8.243, 6.021], [2.071, 10.156, 6.938], [5.714, 8.797, 8.592], [7.937, 3.423, 7.012], [9.992, 2.801, 10.143], [8.584, 0.428, 7.263], [2.486, 1.158, 10.096], [3.743, 3.681, 9.836], [1.991, 5.838, 11.245], [6.418, 3.913, 6.835], [10.377, 4.962, 6.302], [2.784, 7.264, 5.411], [4.503, 7.559, 10.394], [10.337, 8.414, 11.716], [1.259, 8.496, 16.886], [2.556, 9.236, 19.008], [0.256, 6.779, 8.633], [4.769, 1.515, 11.681], [8.058, 9.437, 10.87], [2.973, 2.084, 6.714], [9.493, 7.552, 9.39], [0.846, 8.879, 5.068], [8.133, 6.873, 11.671], [8.918, 4.305, 6.057], [6.395, 8.036, 16.792], [3.613, 0.402, 23.868], [10.232, 7.399, 22.404], [6.099, 2.15, 22.104], [5.782, 5.727, 19.51], [6.096, 5.649, 22.111], [5.365, 5.661, 17.622], [9.551, 8.641, 18.122], [7.534, 7.06, 19.741], [1.948, 4.208, 15.326], [3.266, 3.77, 17.948], [0.847, 9.148, 22.112], [0.713, 6.995, 14.811], [0.845, 5.65, 22.117], [7.018, 5.527, 15.583], [7.636, 3.852, 16.648], [2.32, 2.15, 23.496], [4.397, 9.198, 19.652], [8.861, 3.898, 23.873], [8.822, 2.155, 21.908], [7.685, 7.046, 16.964], [9.922, 0.182, 20.197], [3.575, 2.157, 21.912], [6.023, 2.367, 18.211], [10.232, 3.9, 22.401], [5.976, 0.464, 17.412], [4.901, 7.383, 20.279], [3.918, 2.352, 19.535], [10.458, 1.861, 19.195], [6.097, 9.149, 22.109], [9.163, 5.741, 15.376], [4.132, 9.802, 15.756], [3.573, 9.148, 21.915], [3.61, 3.899, 23.87], [8.819, 5.648, 21.916], [2.318, 5.648, 23.501], [1.062, 7.82, 18.83], [2.489, 9.238, 13.773], [8.545, 9.141, 19.737], [2.318, 9.148, 23.499], [9.807, 7.395, 16.366], [8.861, 0.402, 23.863], [8.86, 7.399, 23.874], [7.567, 9.148, 23.497], [2.265, 6.299, 19.022], [10.235, 0.4, 22.396], [6.42, 3.898, 23.922], [3.57, 5.648, 21.914], [7.569, 2.15, 23.493], [3.61, 7.398, 23.869], [4.985, 0.4, 22.398], [6.422, 0.401, 23.922], [1.17, 3.898, 23.928], [1.489, 4.472, 18.784], [7.567, 5.648, 23.499], [3.99, 0.737, 17.936], [0.486, 5.085, 14.263], [1.172, 0.4, 23.922], [1.17, 7.401, 23.932], [6.419, 7.4, 23.925], [2.06, 1.009, 15.476], [10.367, 6.119, 18.053], [0.852, 0.823, 17.804], [4.982, 3.899, 22.397], [8.821, 9.146, 21.914], [4.903, 3.99, 20.212], [3.225, 6.644, 15.769], [0.847, 2.151, 22.109], [4.982, 7.397, 22.398], [4.722, 0.548, 20.31], [3.812, 4.87, 16.299], [6.994, 10.142, 18.986], [1.931, 2.642, 19.724], [0.575, 8.578, 13.535], [9.07, 5.748, 19.741], [7.5, 4.466, 19.181], [3.932, 8.056, 14.694], [2.967, 6.771, 12.229], [7.061, 9.462, 16.348], [5.345, 4.451, 15.218], [8.065, 2.774, 14.812], [10.304, 4.14, 20.126], [8.602, 2.123, 18.49], [9.364, 8.82, 14.829], [8.125, 10.352, 14.892], [9.963, 3.365, 14.298], [5.698, 5.824, 11.905], [0.597, 2.366, 15.897], [0.312, 3.409, 17.62], [5.295, 8.6, 17.85], [3.476, 0.588, 14.1], [2.356, 10.236, 17.071], [6.708, 1.265, 15.566], [9.348, 1.215, 15.552], [0.932, 5.246, 12.314]]}, "structure_after_r2SCAN": {"cell_angstrom": [10.5, 10.5, 29.0], "elements": "Si Si O O Si O O Si O Si Si Si O O O O Si Si O O O O Si O O O O O Si O Si O O O O O Si O Si O Si O O O O O O O O O Si O Si Si Si Si O Si O O O O O Si Si O O O O O O Si O Hf O Hf O O O O O O O O O Hf O Hf Hf O O O O O O Hf Hf O Hf Hf O O O O O O Hf Hf O Hf Hf Hf O O Hf O Hf O O Hf O Hf O O Hf Hf O Hf O O O O O O Hf O O O O Hf O Hf O O In Sn O Sn O O O In O O O Sn O O In O O In Sn O O O", "tags": "0110000100011010001011010101101001010110101110000001011100011110110101012221211111212112122112121111211222211121222122222222121122211122112211111111111111111111111111", "positions_angstrom": [[4.136, 7.156, 6.267], [7.434, 0.333, 11.298], [7.681, 1.791, 10.586], [8.192, 3.64, 8.586], [0.783, 10.255, 5.919], [3.46, 0.611, 8.952], [5.888, 6.121, 8.486], [4.592, 7.061, 11.891], [10.328, 5.417, 7.864], [1.398, 2.364, 6.413], [1.23, 7.497, 5.838], [7.668, 3.65, 18.062], [7.94, 0.532, 12.822], [1.045, 3.868, 5.989], [2.415, 2.776, 9.754], [9.166, 0.664, 8.784], [3.33, 0.616, 7.344], [4.938, 7.411, 8.883], [10.416, 7.948, 20.111], [4.761, 0.127, 6.805], [5.005, 8.202, 12.94], [7.583, 5.112, 13.576], [5.347, 4.935, 7.464], [3.281, 0.978, 11.489], [4.253, 4.158, 8.373], [4.981, 1.96, 13.098], [7.31, 9.97, 7.02], [7.869, 4.361, 11.088], [8.996, 8.107, 10.819], [4.71, 5.647, 6.148], [8.387, 3.178, 10.13], [0.608, 2.029, 7.794], [0.932, 1.259, 5.284], [0.985, 0.655, 10.052], [3.703, 7.352, 7.826], [3.219, 4.934, 10.7], [5.804, 9.42, 7.089], [4.912, 2.838, 10.541], [7.329, 5.58, 12.031], [8.168, 1.87, 6.639], [10.438, 1.573, 9.196], [9.794, 10.191, 6.516], [5.883, 7.792, 15.346], [5.805, 0.304, 11.178], [1.327, 6.484, 9.846], [0.265, 6.257, 5.395], [1.03, 7.616, 7.468], [5.348, 8.243, 6.021], [2.071, 10.156, 6.938], [5.714, 8.797, 8.592], [7.937, 3.423, 7.012], [9.982, 2.8, 10.156], [8.584, 0.428, 7.263], [2.494, 1.198, 10.085], [3.734, 3.714, 9.821], [2.016, 5.91, 11.206], [6.418, 3.913, 6.835], [10.377, 4.962, 6.302], [2.784, 7.264, 5.411], [4.474, 7.559, 10.375], [10.324, 8.481, 11.628], [1.464, 8.996, 16.659], [2.676, 9.771, 18.861], [0.256, 6.779, 8.633], [4.87, 1.566, 11.55], [8.044, 9.452, 10.689], [2.973, 2.084, 6.714], [9.485, 7.547, 9.334], [0.846, 8.879, 5.068], [8.126, 6.936, 11.586], [8.918, 4.305, 6.057], [6.494, 8.522, 16.664], [3.898, 0.899, 23.657], [10.518, 7.896, 22.193], [6.384, 2.647, 21.893], [6.024, 6.219, 19.328], [6.382, 6.146, 21.9], [5.676, 6.106, 17.422], [9.77, 9.109, 17.917], [7.779, 7.555, 19.559], [2.145, 4.582, 15.11], [3.508, 4.254, 17.803], [1.133, 9.645, 21.901], [0.849, 7.365, 14.69], [1.131, 6.147, 21.906], [7.098, 5.981, 15.56], [7.794, 4.321, 16.564], [2.605, 2.647, 23.285], [4.492, 9.663, 19.55], [9.147, 4.395, 23.662], [9.108, 2.652, 21.697], [7.82, 7.582, 16.821], [10.218, 0.661, 19.999], [3.861, 2.654, 21.701], [6.246, 2.836, 18.131], [10.518, 4.396, 22.19], [6.159, 0.948, 17.297], [5.143, 7.869, 20.082], [4.161, 2.844, 19.353], [10.694, 2.373, 19.066], [6.383, 9.646, 21.898], [9.21, 6.212, 15.218], [4.164, 10.152, 15.577], [3.859, 9.644, 21.704], [3.896, 4.396, 23.659], [9.105, 6.146, 21.705], [2.604, 6.145, 23.29], [1.273, 8.304, 18.583], [2.568, 9.499, 13.545], [8.807, 9.641, 19.54], [2.604, 9.645, 23.288], [9.919, 7.844, 16.197], [9.147, 0.899, 23.652], [9.145, 7.896, 23.663], [7.853, 9.645, 23.286], [2.478, 6.799, 18.803], [10.521, 0.897, 22.184], [6.706, 4.395, 23.711], [3.856, 6.146, 21.703], [7.855, 2.647, 23.282], [3.896, 7.896, 23.658], [5.271, 0.897, 22.187], [6.708, 0.898, 23.711], [1.456, 4.395, 23.717], [1.713, 4.957, 18.611], [7.853, 6.145, 23.288], [4.14, 1.278, 17.699], [0.589, 5.448, 14.179], [1.458, 0.897, 23.711], [1.455, 7.898, 23.721], [6.705, 7.897, 23.714], [2.144, 1.412, 15.24], [10.548, 6.579, 17.854], [1.017, 1.343, 17.595], [5.267, 4.396, 22.186], [9.107, 9.642, 21.703], [5.15, 4.487, 20.017], [3.319, 7.015, 15.786], [1.133, 2.648, 21.898], [5.268, 7.894, 22.187], [4.999, 1.007, 20.063], [3.905, 5.203, 16.077], [7.355, 10.676, 18.739], [2.167, 3.122, 19.539], [0.625, 8.924, 13.382], [9.308, 6.247, 19.558], [7.735, 4.949, 19.086], [3.958, 8.378, 14.613], [2.989, 6.8, 12.223], [7.11, 9.933, 16.144], [5.476, 4.886, 15.039], [8.125, 3.26, 14.726], [10.548, 4.628, 19.943], [8.861, 2.648, 18.35], [9.476, 9.243, 14.689], [8.209, 10.765, 14.734], [10.064, 3.775, 14.271], [5.722, 5.876, 11.887], [0.677, 2.723, 15.777], [0.564, 3.921, 17.426], [5.457, 9.165, 17.75], [3.505, 0.857, 13.893], [2.521, 10.732, 16.89], [6.831, 1.74, 15.452], [9.446, 1.605, 15.339], [0.892, 5.376, 12.217]]}, "run_times": ["melt and quench of 2 cells with the learned potential PET-MAD, 64 runs (166 atoms): 2,500 to 6,075 s each on 4 vCPUs (AMD EPYC, Intel Xeon).", "r²SCAN relaxation, 127 runs (166 atoms): 131 to 1,155 s each on 16 vCPUs (AMD EPYC, Intel Xeon).", "HSE06 single point, 4 runs (166 atoms): 437 to 1,219 s each on 16 vCPUs (AMD EPYC, Intel Xeon)."]}